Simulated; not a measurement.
{"formula": "ZrCo2", "space_group": "Fd-3m", "property": "relaxed structure and ground state", "method": {"name": "PBEsol", "program": "VASP 6.6.1", "in_general": "The crystal is relaxed with density functional theory in VASP, a plane-wave PAW code, using PBEsol, a GGA functional, with spin. DFT starts from a learned potential's guess (PET-MAD or PET-OMat) where that lies near the starting structure, and from the starting structure too where the guess goes far. A few collinear magnetic orders are tried wherever a moment survives, and the relaxation keeps the starting symmetry unless such an order lowers it. All this is at 0 K, for perfectly ordered crystals, without zero-point energy, spin–orbit coupling, a Hubbard U or long-range dispersion forces. VASP gives the energies, forces and stresses, and our own optimiser moves the atoms and the cell, with the stress corrected for the finite cutoff."}, "structure": {"origin_choice": 2, "cell": {"a": 6.804}, "sites": [["Zr", "8a", 0.125, 0.125, 0.125], ["Co", "16d", 0.5, 0.5, 0.5]], "relaxed_in": "PBEsol", "starting_structure": "a measured one from the Crystallography Open Database", "before_relaxation": {"space_group": "Fd-3m", "origin_choice": 2, "cell": {"a": 6.933}, "sites": [["Zr", "8a", 0.125, 0.125, 0.125], ["Co", "16d", 0.5, 0.5, 0.5]]}}, "values": {"volume_Å3_per_atom": 13.12, "density_g_per_cm3": 8.82, "formation_energy_eV_per_atom": -0.366, "band_gap_eV": 0.0, "magnetic_order": "none"}, "measured": ["Measured at an unlisted temperature: a = 6.933 Å (Journal of Alloys and Compounds 356, 69, 2003; COD 1532069). The relaxed volume is 5.5% smaller."], "notes_on_the_results": {"notes": ["Relaxed ZrCo₂: space group Fd-3m, 6 atoms in the primitive cell, 13.12 Å³ per atom, 8.82 g/cm³", "Neighbours: Zr has 12 Co at 2.82 Å and 4 Zr at 2.95 Å. Co has 6 Co at 2.41 Å and 6 Zr at 2.82 Å [icosahedron].", "Formation energy: −0.366 eV per atom, from hcp Zr (space group P6_3/mmc) and ferromagnetic hcp Co (space group P6_3/mmc).", "Magnetism: no moments. Weak ones appear on a coarse mesh of k-points, but not on the finest.", "Band gap (PBEsol): none, so it is a metal. The density of states at the Fermi level, averaged over about 0.1 eV, is 1.27 per eV per atom."]}, "run_times": {"this_calculation": ["VASP, PBEsol single point, 15 runs: from 16 s (6 atoms, 7×7×7 k-mesh, light settings) to 3.9 min (12 atoms, 216 k-points, spin-polarised, light settings) on 16 vCPUs, summing to 24 min.", "The learned potential PET-OMat, finite-difference Hessian to precondition DFT's relaxation, 2 runs (6 atoms): 9 to 14 s each on 4 vCPUs (AMD EPYC).", "VASP, PBEsol relaxation, 2 runs (6 atoms, 6×6×6 k-mesh, spin-polarised): 1.9 min (3 steps) and 3.3 min (6 steps) on 16 vCPUs (Intel Xeon).", "VASP, PBEsol single point with band energies (6 atoms, 8×8×8 k-mesh, bands at 68 k-points): 78 s on 16 vCPUs (AMD EPYC).", "Together these used 8.2 vCPU-hours."]}}